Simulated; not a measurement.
{"formula": "MoCoSi", "space_group": "P2_1/m", "property": "relaxed structure and formation energy", "method": {"name": "r²SCAN", "program": "dft", "known_error": "On magnetic metals in our tests, it missed measured formation enthalpies by 0.08 eV per atom and volumes by 2% on average. Its competing phases and elements may have used any of our builds. Put on one zero, their energies agreed within 0.13 meV per atom in nine of ten, but about one magnetic run in fifty ended in another state."}, "notes": ["A learned potential took the relaxation's first steps, and DFT finished it. No distortion of lower symmetry was looked for, except any that an order of spins or orbitals brings, so the crystal may be unstable against one.", "The hull is built from a list of measured and predicted phases of these elements, in the same method. Most of those were relaxed by a learned potential and then loosely by DFT, which in a few left the potential's cell as it was.", "In our tests the cohesive energies of 22 transition metals missed by 0.4 eV per atom on average, and a compound carries its elements' errors in proportion.", "The states at the Fermi level are averaged over about 0.1 eV.", "A label such as Mo1 counts that element's sites, in the structure's order.", "The formation energy is relative to bcc Mo, ferromagnetic fcc Co (lower in r²SCAN than its usual form) and diamond Si.", "r²SCAN puts the magnetic metals Cr, Fe and Co too low in energy beside many of their compounds, so one that has been made can seem unstable, most of all where that element is among its competing phases. In our tests, the formation energies of CoSb, Co₂P, Zr₂Co, HfCo₂, FeGe, FeSi and Cr₃Si lay about 0.1 to 0.2 eV per atom above measured ones, but those of Pt's alloys with Cr or Fe (CrPt₃, FePt, FePt₃ and Fe₃Pt) lay about as far below.", "r²SCAN can give a metal moments that are too large, or that the real one lacks, and can choose the wrong order."], "caution": "Some of these results are doubtful; see the notes after them.", "values": {"formation_energy_eV_per_atom": -0.379, "energy_above_hull_meV_per_atom": 47, "cohesive_energy_eV_per_atom": 5.39, "band_gap_eV": 0.0, "states_at_fermi_level_per_eV_per_atom": 0.56, "unenhanced_sommerfeld_coefficient_mJ_per_K2_per_mol_of_atoms": 1.32, "density_g_per_cm3": 8.12, "volume_Å3_per_atom": 12.47, "magnetic_order": "antiferromagnetic", "kind_of_order_is_decided_in_this_method": false, "net_moment_μB_per_formula_unit": 0.0, "dimensions_of_bonding": 3, "is_polar": false, "nearest_neighbours_Å": {"Co–Si": 2.25, "Mo–Si": 2.45}, "neighbours": {"Mo1": "5 Si (1 at 2.45, 2 at 2.55 and 2 at 2.56 Å), 7 Co at 2.68 to 2.86 Å and 3 Mo (1 at 3.11, 1 at 3.15 and 1 at 3.20 Å)", "Mo2": "5 Si at 2.56 Å, 5 Co (2 at 2.75, 2 at 2.80 and 1 at 2.83 Å) and 5 Mo at 3.07 to 3.23 Å", "Mo3": "5 Si (1 at 2.54, 2 at 2.57 and 2 at 2.58 Å), 6 Co at 2.72 to 2.93 Å and 4 Mo (2 at 3.03, 1 at 3.15 and 1 at 3.23 Å)", "Co1": "4 Si (1 at 2.27, 1 at 2.29 and 2 at 2.31 Å), 3 Co at 2.55 Å and 5 Mo (2 at 2.72, 1 at 2.75 and 2 at 2.79 Å) [distorted cuboctahedron]", "Co2": "4 Si (2 at 2.25, 1 at 2.30 and 1 at 2.32 Å), 2 Co at 2.63 Å and 6 Mo at 2.68 to 2.83 Å [distorted cuboctahedron]", "Co3": "4 Si (1 at 2.28, 2 at 2.30 and 1 at 2.34 Å), 1 Co at 2.55 Å and 7 Mo at 2.75 to 2.93 Å", "Si1": "5 Co (1 at 2.27, 2 at 2.30 and 2 at 2.31 Å) and 4 Mo (1 at 2.45, 1 at 2.54 and 2 at 2.58 Å)", "Si2": "3 Co (1 at 2.28, 1 at 2.29 and 1 at 2.32 Å) and 6 Mo (2 at 2.55, 2 at 2.56 and 2 at 2.57 Å)", "Si3": "4 Co (2 at 2.25, 1 at 2.30 and 1 at 2.34 Å) and 5 Mo at 2.56 Å"}, "shortest_distances_of_other_pairs_Å": {"Si–Si": 3.48}, "lowest_mixture_of_other_formulas": [{"formula": "Mo3Si", "space_group": "Pm-3n", "share_of_atoms": 0.444, "formation_energy_eV_per_atom": -0.329, "structure_is_from": "the Materials Project"}, {"formula": "CoSi", "space_group": "P2_13", "share_of_atoms": 0.333, "formation_energy_eV_per_atom": -0.479, "structure_is_from": "the Materials Project"}, {"formula": "Co3Si", "space_group": "Fm-3m", "share_of_atoms": 0.222, "formation_energy_eV_per_atom": -0.24, "structure_is_by_analogy": true}], "energy_above_that_mixture_meV_per_atom": -20}, "structure": {"cell": {"a": 6.034, "b": 3.588, "c": 10.365, "beta": 90.29}, "sites": [["Mo", "2e", 0.0201, 0.25, 0.2082], ["Mo", "2e", 0.5271, 0.25, 0.1193], ["Mo", "2e", 0.6516, 0.25, 0.4224], ["Co", "2e", 0.0096, 0.25, 0.587], ["Co", "2e", 0.1442, 0.25, 0.9604], ["Co", "2e", 0.6401, 0.25, 0.7052], ["Si", "2e", 0.2312, 0.25, 0.4112], ["Si", "2e", 0.2698, 0.25, 0.7487], ["Si", "2e", 0.7701, 0.25, 0.9179]], "relaxed_in": "r²SCAN", "before_relaxation": {"source": "a calculated one from the Alexandria database", "space_group": "P2_1/m", "cell": {"a": 6.056, "b": 3.622, "c": 10.415, "beta": 90.4}, "sites": [["Mo", "2e", 0.022, 0.25, 0.2092], ["Mo", "2e", 0.5296, 0.25, 0.1186], ["Mo", "2e", 0.6497, 0.25, 0.4215], ["Co", "2e", 0.0094, 0.25, 0.5872], ["Co", "2e", 0.1447, 0.25, 0.9608], ["Co", "2e", 0.6388, 0.25, 0.7037], ["Si", "2e", 0.2309, 0.25, 0.4119], ["Si", "2e", 0.2696, 0.25, 0.7489], ["Si", "2e", 0.7679, 0.25, 0.917]]}}, "notes_on_the_results": {"notes": ["The crystal lies 47 meV per atom above another structure of this formula, one from our own calculations in space group Cmcm. That structure has a formation energy of −0.425 eV per atom and 12.0 Å³ per atom, and is listed with 12 atoms in its primitive cell. On its own mesh of k-points, that structure's gap is zero in r²SCAN.", "The magnetic order is undecided, since the lowest states are too close to rank with confidence."]}, "run_times": {"relaxation_and_ground_state": ["The learned potential PET-OMat, first guess at the structure, which DFT may not use (18 atoms): 9 s on 4 vCPUs (AMD EPYC).", "r²SCAN single point (18 atoms, 48 k-points, spin-polarised): 43 s on 4 vCPUs (Intel Xeon).", "r²SCAN single point, 71 runs: from 7 s (18 atoms, 144 k-points, light settings) to 3.5 min (36 atoms, 216 k-points, spin-polarised) on 16 vCPUs, summing to 45 min.", "r²SCAN relaxation, 5 runs: from 10 s (18 atoms, 160 k-points, 6 steps) to 1.9 min (18 atoms, 160 k-points, spin-polarised, 6 steps) on 16 vCPUs, summing to 5.4 min.", "r²SCAN single point (18 atoms, 144 k-points, spin-polarised, light settings): 4.1 min on 16 vCPUs (Intel Xeon).", "r²SCAN single point with band energies (36 atoms, 216 k-points, bands at 165 k-points, spin-polarised): 4.7 min on 16 vCPUs (Intel Xeon).", "Together these used 16 vCPU-hours."]}}